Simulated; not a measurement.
{"material": "Pt₃Zn on Ge(111)", "family": "metallic compounds on silicon and germanium", "design": {"semiconductor": "Ge", "face": "(111)", "contact": "Pt3Zn"}, "name": "Pt₃Zn on Ge(111)", "semiconductor": "Ge", "semiconductor_face": "(111)", "contact": "Pt3Zn", "contact_structure": "relaxed from COD 1522607", "contact_space_group": "Pm-3m", "spin": "none, so any magnetic order is left out", "terminating_element": null, "segregated_element": null, "method": "Periodic cells of alternating semiconductor and contact, each with two interfaces and its own orientation of the contact, which takes the strain. The learned potential PET-MAD chose each cell's endings and arrangement. Our DFT code then relaxed all but the semiconductor's middle in r²SCAN (PAW, 480 eV). A barrier joins r²SCAN's Fermi level to the bulk's HSE06 band edges through the electrostatic potential in that middle, with spin–orbit coupling in the valence edge. It and the interface energy are means of the cell's two interfaces. The interface energy is against the bulk semiconductor and the strained contact, whose strain energy is the learned potential's, at the chemical potentials given, which are in the middle of any range that is left free, and against the pure element for any added atoms. That with no reservoir has each cell at the potentials that favour it least, of those that the two crystals allow. A relaxation has settled once its forces are under 0.12 eV/Å and the next step promises under 0.03 eV, or once they are under 0.35 eV/Å and two steps have gained under 0.03 eV.", "check_against_measurements": {"summary": "This method failed its comparison with measurements on such contacts. Against published barriers of 12 compound contacts on Si and Ge, half of them sputtered nitrides and most with one reading, it was 0.30 eV off (root mean square). The difference between two contacts was 0.36 eV off, which is worse than the 0.26 eV of predicting none, and had the right sign in only 7 of 18 pairs that differ by 0.2 eV or more. Three of the nitrides, including the worst miss, had an amorphous layer at the interface, which the calculation lacks, but it fails without them too. SiGe and interface energies are unchecked. So these values are this method's, and aren't known to be a real contact's.", "properties": {}}, "known_limit": "In the comparison with measurements, six of the seven contacts on Ge whose electron barriers were calculated under 0.35 eV measure 0.49 to 0.60 eV. So a low calculated electron barrier on Ge, or a high one for holes, is probably not a real contact's.", "notes": ["every interface is clean and at 0 K; the search lets the outer 3 to 4 Å of each crystal mix, which for a reactive metal can take up most or all of the contact, as that may be only 11 Å thick", "the search is short and can miss the lowest arrangement, and the barriers have no image lowering or band bending", "the k-mesh is shifted to leave out the zone's centre, so states at a band's very edge aren't sampled; a negative barrier means that the Fermi level lies in the band, and its size is rough", "VASP supplied the band edges' small steps from the k-mesh to the true extrema, and the spin–orbit shift"], "caution": "Some of these results are doubtful; see the notes after them.", "electron_barrier_eV": 0.76, "hole_barrier_eV": -0.1, "hse06_band_gap_eV": 0.65, "interface_energy_J_per_m2": -0.49, "interface_energy_with_no_reservoir_J_per_m2": -0.43, "values_are": "means over the cells", "cells_without_a_result": 0, "barrier_standard_error_eV": 0.1, "barrier_standard_error_is": "from the 0.14 eV by which such a contact's cells usually scatter", "chemical_potentials_against_the_elements_eV": {"Ge": 0.0, "Pt": -0.24, "Zn": -0.73}, "cells": [{"contact_face": "(111)", "contact_strains_percent": [-3.6, -3.6], "area_angstrom2": 97.6, "formula": "Ge111Pt72Zn23", "electron_barrier_eV": 0.73, "hole_barrier_eV": -0.08, "interface_energy_J_per_m2": -0.62, "k_mesh": [4, 4, 1], "largest_force_eV_per_angstrom": 0.093, "relaxation_settled": true, "thickest_mixed_layer_angstrom": 6.2, "contact_atoms": 95, "contact_atoms_over_3.6_angstrom_from_the_semiconductors": 29, "structure_from_the_learned_potential": {"lattice_angstrom": [[-2.007, 10.427, 0.0], [-8.027, -6.951, 0.0], [-0.988, 3.9, 39.954]], "species": ["Zn", "Ge", "Zn", "Zn", "Zn", "Pt", "Pt", "Pt", "Pt", "Pt", "Pt", "Pt", "Pt", "Pt", "Ge", "Pt", "Pt", "Zn", "Zn", "Pt", "Ge", "Zn", "Pt", "Ge", "Pt", "Pt", "Zn", "Ge", "Pt", "Pt", "Ge", "Pt", "Pt", "Ge", "Ge", "Ge", "Ge", "Ge", "Pt", "Pt", "Pt", "Pt", "Ge", "Ge", "Ge", "Pt", "Ge", "Ge", "Ge", "Ge", "Ge", "Ge", "Ge", "Ge", "Ge", "Ge", "Ge", "Ge", "Ge", "Ge", "Ge", "Ge", "Ge", "Ge", "Ge", "Ge", "Ge", "Ge", "Ge", "Ge", "Ge", "Ge", "Ge", "Ge", "Ge", "Ge", "Ge", "Ge", "Ge", "Ge", "Ge", "Ge", "Ge", "Ge", "Ge", "Ge", "Ge", "Ge", "Ge", "Ge", "Ge", "Ge", "Ge", "Ge", "Ge", "Ge", "Ge", "Ge", "Ge", "Ge", "Ge", "Ge", "Ge", "Ge", "Ge", "Ge", "Ge", "Ge", "Ge", "Ge", "Ge", "Ge", "Ge", "Ge", "Ge", "Ge", "Ge", "Ge", "Ge", "Ge", "Ge", "Ge", "Ge", "Ge", "Ge", "Ge", "Ge", "Ge", "Ge", "Ge", "Ge", "Ge", "Pt", "Pt", "Pt", "Pt", "Ge", "Pt", "Pt", "Ge", "Ge", "Ge", "Ge", "Pt", "Ge", "Pt", "Pt", "Pt", "Pt", "Pt", "Ge", "Ge", "Pt", "Pt", "Pt", "Ge", "Zn", "Pt", "Zn", "Ge", "Ge", "Pt", "Pt", "Pt", "Pt", "Pt", "Pt", "Pt", "Zn", "Pt", "Zn", "Zn", "Zn", "Zn", "Pt", "Pt", "Pt", "Pt", "Zn", "Zn", "Zn", "Zn", "Pt", "Pt", "Pt", "Pt", "Pt", "Pt", "Pt", "Pt", "Pt", "Pt", "Pt", "Pt", "Zn", "Zn", "Zn", "Zn", "Pt", "Pt", "Pt", "Pt", "Pt", "Pt", "Pt", "Pt"], "cartesian_positions_angstrom": [[-6.328, 1.65, -16.531], [-4.986, 5.781, -17.156], [-1.5, -0.41, -17.034], [-5.682, -3.574, -16.808], [-1.941, 2.427, -16.612], [-7.588, -5.376, -16.877], [-3.749, 0.7, -16.382], [-8.42, -0.154, -16.203], [-2.97, 7.2, -16.672], [-5.862, -1.108, -16.23], [-5.449, 8.203, -16.723], [-9.152, 2.42, -16.35], [-6.936, 4.46, -16.314], [-8.148, -2.816, -16.058], [-2.374, 5.021, -15.697], [-4.237, 3.518, -16.5], [-1.106, 0.78, -14.788], [-3.776, -1.132, -14.537], [-3.18, 8.679, -14.565], [-5.249, 2.03, -14.204], [-6.822, -0.047, -14.24], [-6.808, -4.785, -14.565], [-6.426, 6.718, -14.069], [-7.676, 2.924, -14.462], [-8.954, 0.964, -13.528], [-3.317, 6.232, -13.764], [-5.152, 4.54, -14.254], [-2.889, 1.801, -13.498], [-7.127, -2.48, -13.514], [-2.168, -0.429, -12.463], [-3.796, -2.459, -11.996], [-4.989, -0.262, -12.499], [-9.323, 3.829, -12.704], [-9.342, -1.698, -12.6], [-7.084, 5.045, -12.176], [-7.753, 2.153, -11.552], [-3.943, 5.056, -11.629], [-6.847, -1.144, -11.225], [-3.627, 7.39, -11.078], [-2.4, 3.081, -11.353], [-5.514, 3.157, -11.376], [-8.856, 0.132, -10.868], [-8.053, -4.34, -11.919], [-3.924, 1.112, -10.791], [-2.353, 9.512, -10.769], [-5.947, -3.373, -11.031], [-5.988, -3.488, -8.643], [-3.972, 6.985, -8.693], [-5.926, 3.44, -8.857], [-2.012, 3.487, -8.848], [-8.098, -0.023, -8.538], [-3.993, 0.069, -8.528], [-10.055, 3.45, -8.497], [-3.982, -2.31, -7.817], [-7.952, 4.592, -7.861], [-3.984, 4.634, -7.838], [-8.044, -2.373, -7.804], [-1.995, 1.251, -7.757], [-6.047, 1.189, -7.795], [-2.036, 8.094, -7.688], [-8.027, -2.317, -5.325], [-2.007, 8.11, -5.325], [-6.02, 1.158, -5.325], [-8.027, 4.634, -5.325], [-2.007, 1.158, -5.325], [-4.013, 4.634, -5.325], [-4.013, -2.317, -5.325], [-6.02, -1.158, -4.506], [-8.027, 2.317, -4.506], [-4.013, 2.317, -4.506], [-6.02, 5.793, -4.506], [-8.027, -4.634, -4.506], [-2.007, 5.793, -4.506], [-2.007, -1.158, -4.506], [-6.02, -1.158, -2.048], [-8.027, 2.317, -2.048], [-4.013, 2.317, -2.048], [-6.02, 5.793, -2.048], [-8.027, -4.634, -2.048], [-2.007, 5.793, -2.048], [-2.007, -1.158, -2.048], [-4.013, 0.0, -1.229], [-6.02, 3.476, -1.229], [-2.007, 3.476, -1.229], [-4.013, 6.951, -1.229], [-6.02, -3.476, -1.229], [-8.027, 0.0, -1.229], [-2.007, 10.427, -1.229], [-4.013, 0.0, 1.229], [-6.02, 3.476, 1.229], [-2.007, 3.476, 1.229], [-4.013, 6.951, 1.229], [-6.02, -3.476, 1.229], [-8.027, 0.0, 1.229], [0.0, 0.0, 1.229], [-2.007, 1.158, 2.048], [-4.013, 4.634, 2.048], [-8.027, -2.317, 2.048], [-2.007, 8.11, 2.048], [-4.013, -2.317, 2.048], [-6.02, 1.158, 2.048], [-8.027, 4.634, 2.048], [-2.007, 1.158, 4.506], [-4.013, 4.634, 4.506], [-8.027, -2.317, 4.506], [-2.007, 8.11, 4.506], [-4.013, -2.317, 4.506], [-6.02, 1.158, 4.506], [-8.027, 4.634, 4.506], [-8.027, -4.634, 5.325], [-2.007, 5.793, 5.325], [-6.02, -1.158, 5.325], [-8.027, 2.317, 5.325], [-2.007, -1.158, 5.325], [-4.013, 2.317, 5.325], [-6.02, 5.793, 5.325], [-1.994, -1.097, 7.767], [-7.97, -4.655, 7.795], [-4.014, 2.296, 7.758], [-8.014, 2.322, 7.748], [-6.075, -1.154, 7.809], [-2.012, 5.831, 7.847], [-6.049, 5.756, 7.822], [-1.993, 3.444, 8.542], [-4.057, -0.014, 8.614], [-4.09, 7.019, 8.574], [-9.96, 3.442, 8.706], [-8.041, 0.087, 8.742], [-5.977, -3.44, 8.76], [-6.006, 3.39, 8.643], [-5.09, 7.583, 10.842], [-7.482, -4.495, 11.096], [-4.084, -0.529, 10.992], [-1.813, 3.176, 10.922], [-9.687, 3.413, 11.157], [-8.11, 0.707, 11.154], [-2.0, 0.659, 11.161], [-5.512, 2.338, 10.785], [-5.515, -3.04, 11.208], [-1.367, 5.552, 11.369], [-6.373, -0.788, 12.031], [-4.063, 4.003, 11.734], [-2.107, 8.361, 12.674], [-3.577, 6.389, 12.375], [-7.356, 3.074, 12.062], [-3.611, 1.662, 12.787], [-6.094, -5.237, 13.053], [-8.013, -2.959, 13.12], [-3.63, -2.118, 13.277], [-1.368, -0.139, 13.606], [-4.772, -3.875, 14.578], [-1.795, 5.46, 14.044], [-8.839, 0.662, 14.666], [-6.435, 1.323, 13.535], [-6.117, -1.361, 14.427], [-1.652, 2.445, 14.102], [-6.552, 3.683, 14.706], [-3.897, 4.097, 14.253], [-4.099, 7.095, 14.844], [-4.195, 0.218, 14.705], [-7.367, -6.382, 14.828], [-5.32, 5.336, 16.296], [-2.11, 0.839, 16.1], [-8.061, -4.379, 16.11], [-3.398, -1.562, 16.204], [-8.279, 2.636, 16.485], [-5.751, -2.964, 16.594], [-2.429, 6.043, 16.382], [-2.737, 8.854, 16.307], [-4.909, 2.226, 16.028], [-8.043, -1.788, 16.161], [-6.742, 0.439, 16.254], [-2.651, 3.495, 16.407], [-7.755, 5.012, 17.013], [-3.04, 2.152, 18.486], [-6.967, -1.342, 18.474], [-4.021, 7.378, 18.217], [-8.004, 3.789, 19.207], [-8.454, -5.686, 18.448], [-4.453, -2.194, 18.704], [-9.462, -0.407, 18.688], [-5.544, 3.09, 18.489], [-3.6, 4.795, 18.562], [-7.362, 1.285, 18.611], [-2.368, -0.435, 18.536], [-6.65, -3.962, 19.025], [-9.064, -2.974, 18.361], [-4.915, 0.331, 18.116], [-9.922, 2.06, 18.742], [-6.057, 5.699, 18.95], [-0.868, -0.1, 20.903], [-4.992, -3.466, 21.26], [-2.008, 5.13, 20.791], [-6.075, 1.729, 20.956], [-8.471, 2.479, 21.55], [-4.428, 6.006, 21.038], [-7.472, -2.679, 21.112], [-3.42, 0.818, 20.668], [-1.38, 2.498, 20.782], [-5.391, -0.855, 20.772], [-2.37, 7.751, 21.274], [-6.404, 4.324, 21.375], [-6.963, -5.295, 21.41], [-2.861, -1.882, 20.826], [-7.954, -0.129, 20.834], [-3.998, 3.334, 20.875]]}, "structure_relaxed_in_r2scan": {"lattice_angstrom": [[-2.007, 10.427, 0.0], [-8.027, -6.951, 0.0], [-1.018, 3.9, 39.937]], "species": ["Zn", "Ge", "Zn", "Zn", "Zn", "Pt", "Pt", "Pt", "Pt", "Pt", "Pt", "Pt", "Pt", "Pt", "Ge", "Pt", "Pt", "Zn", "Zn", "Pt", "Ge", "Zn", "Pt", "Ge", "Pt", "Pt", "Zn", "Ge", "Pt", "Pt", "Ge", "Pt", "Pt", "Ge", "Ge", "Ge", "Ge", "Ge", "Pt", "Pt", "Pt", "Pt", "Ge", "Ge", "Ge", "Pt", "Ge", "Ge", "Ge", "Ge", "Ge", "Ge", "Ge", "Ge", "Ge", "Ge", "Ge", "Ge", "Ge", "Ge", "Ge", "Ge", "Ge", "Ge", "Ge", "Ge", "Ge", "Ge", "Ge", "Ge", "Ge", "Ge", "Ge", "Ge", "Ge", "Ge", "Ge", "Ge", "Ge", "Ge", "Ge", "Ge", "Ge", "Ge", "Ge", "Ge", "Ge", "Ge", "Ge", "Ge", "Ge", "Ge", "Ge", "Ge", "Ge", "Ge", "Ge", "Ge", "Ge", "Ge", "Ge", "Ge", "Ge", "Ge", "Ge", "Ge", "Ge", "Ge", "Ge", "Ge", "Ge", "Ge", "Ge", "Ge", "Ge", "Ge", "Ge", "Ge", "Ge", "Ge", "Ge", "Ge", "Ge", "Ge", "Ge", "Ge", "Ge", "Ge", "Ge", "Ge", "Ge", "Ge", "Pt", "Pt", "Pt", "Pt", "Ge", "Pt", "Pt", "Ge", "Ge", "Ge", "Ge", "Pt", "Ge", "Pt", "Pt", "Pt", "Pt", "Pt", "Ge", "Ge", "Pt", "Pt", "Pt", "Ge", "Zn", "Pt", "Zn", "Ge", "Ge", "Pt", "Pt", "Pt", "Pt", "Pt", "Pt", "Pt", "Zn", "Pt", "Zn", "Zn", "Zn", "Zn", "Pt", "Pt", "Pt", "Pt", "Zn", "Zn", "Zn", "Zn", "Pt", "Pt", "Pt", "Pt", "Pt", "Pt", "Pt", "Pt", "Pt", "Pt", "Pt", "Pt", "Zn", "Zn", "Zn", "Zn", "Pt", "Pt", "Pt", "Pt", "Pt", "Pt", "Pt", "Pt"], "cartesian_positions_angstrom": [[-6.329, 1.645, -16.535], [-4.998, 5.807, -17.113], [-1.527, -0.416, -17.038], [-5.705, -3.58, -16.787], [-1.949, 2.429, -16.587], [-7.614, -5.388, -16.867], [-3.757, 0.718, -16.339], [-8.409, -0.154, -16.196], [-2.949, 7.189, -16.718], [-5.858, -1.111, -16.159], [-5.451, 8.2, -16.705], [-9.155, 2.418, -16.34], [-6.931, 4.448, -16.291], [-8.163, -2.818, -16.019], [-2.377, 5.045, -15.677], [-4.246, 3.524, -16.488], [-1.131, 0.775, -14.754], [-3.774, -1.11, -14.525], [-3.184, 8.653, -14.647], [-5.244, 2.023, -14.174], [-6.835, -0.048, -14.188], [-6.841, -4.785, -14.574], [-6.442, 6.677, -14.157], [-7.669, 2.914, -14.458], [-8.975, 0.951, -13.538], [-3.301, 6.233, -13.729], [-5.116, 4.519, -14.207], [-2.903, 1.73, -13.404], [-7.137, -2.486, -13.516], [-2.089, -0.552, -12.509], [-3.795, -2.49, -12.109], [-4.98, -0.28, -12.438], [-9.305, 3.819, -12.711], [-9.324, -1.699, -12.545], [-7.085, 5.052, -12.183], [-7.735, 2.169, -11.571], [-3.91, 5.068, -11.566], [-6.862, -1.131, -11.175], [-3.687, 7.412, -11.054], [-2.392, 3.102, -11.309], [-5.505, 3.178, -11.355], [-8.875, 0.173, -10.864], [-8.068, -4.35, -11.931], [-3.945, 1.15, -10.758], [-2.307, 9.473, -10.754], [-5.961, -3.358, -11.038], [-6.001, -3.499, -8.641], [-3.97, 6.959, -8.668], [-5.925, 3.441, -8.84], [-2.018, 3.477, -8.818], [-8.094, -0.009, -8.53], [-3.992, 0.056, -8.518], [-10.05, 3.467, -8.503], [-3.987, -2.325, -7.834], [-7.943, 4.588, -7.866], [-3.984, 4.624, -7.831], [-8.046, -2.366, -7.815], [-1.995, 1.236, -7.76], [-6.045, 1.186, -7.8], [-2.037, 8.11, -7.69], [-8.027, -2.317, -5.325], [-2.007, 8.11, -5.325], [-6.02, 1.158, -5.325], [-8.027, 4.634, -5.325], [-2.007, 1.158, -5.325], [-4.013, 4.634, -5.325], [-4.013, -2.317, -5.325], [-6.02, -1.158, -4.506], [-8.027, 2.317, -4.506], [-4.013, 2.317, -4.506], [-6.02, 5.793, -4.506], [-8.027, -4.634, -4.506], [-2.007, 5.793, -4.506], [-2.007, -1.158, -4.506], [-6.02, -1.158, -2.048], [-8.027, 2.317, -2.048], [-4.013, 2.317, -2.048], [-6.02, 5.793, -2.048], [-8.027, -4.634, -2.048], [-2.007, 5.793, -2.048], [-2.007, -1.158, -2.048], [-4.013, 0.0, -1.229], [-6.02, 3.476, -1.229], [-2.007, 3.476, -1.229], [-4.013, 6.951, -1.229], [-6.02, -3.476, -1.229], [-8.027, 0.0, -1.229], [-2.007, 10.427, -1.229], [-4.013, 0.0, 1.229], [-6.02, 3.476, 1.229], [-2.007, 3.476, 1.229], [-4.013, 6.951, 1.229], [-6.02, -3.476, 1.229], [-8.027, 0.0, 1.229], [0.0, 0.0, 1.229], [-2.007, 1.158, 2.048], [-4.013, 4.634, 2.048], [-8.027, -2.317, 2.048], [-2.007, 8.11, 2.048], [-4.013, -2.317, 2.048], [-6.02, 1.158, 2.048], [-8.027, 4.634, 2.048], [-2.007, 1.158, 4.506], [-4.013, 4.634, 4.506], [-8.027, -2.317, 4.506], [-2.007, 8.11, 4.506], [-4.013, -2.317, 4.506], [-6.02, 1.158, 4.506], [-8.027, 4.634, 4.506], [-8.027, -4.634, 5.325], [-2.007, 5.793, 5.325], [-6.02, -1.158, 5.325], [-8.027, 2.317, 5.325], [-2.007, -1.158, 5.325], [-4.013, 2.317, 5.325], [-6.02, 5.793, 5.325], [-1.981, -1.109, 7.749], [-7.978, -4.647, 7.794], [-4.005, 2.292, 7.766], [-8.02, 2.327, 7.771], [-6.071, -1.155, 7.82], [-2.019, 5.81, 7.862], [-6.063, 5.73, 7.831], [-1.992, 3.433, 8.566], [-4.021, -0.028, 8.585], [-4.102, 7.01, 8.551], [-9.974, 3.456, 8.695], [-8.056, 0.074, 8.732], [-5.98, -3.445, 8.772], [-5.989, 3.381, 8.668], [-5.114, 7.614, 10.809], [-7.461, -4.491, 11.045], [-4.083, -0.495, 10.969], [-1.8, 3.164, 10.971], [-9.7, 3.454, 11.164], [-8.063, 0.673, 11.157], [-2.014, 0.649, 11.17], [-5.526, 2.325, 10.815], [-5.518, -3.055, 11.244], [-1.378, 5.579, 11.338], [-6.348, -0.815, 12.034], [-4.096, 4.0, 11.75], [-2.134, 8.375, 12.625], [-3.59, 6.398, 12.316], [-7.382, 3.057, 12.061], [-3.564, 1.714, 12.807], [-6.116, -5.255, 13.041], [-7.959, -2.876, 13.06], [-3.652, -2.125, 13.242], [-1.39, -0.14, 13.606], [-4.794, -3.885, 14.539], [-1.746, 5.481, 14.013], [-8.825, 0.681, 14.597], [-6.402, 1.311, 13.522], [-6.068, -1.348, 14.445], [-1.574, 2.5, 14.086], [-6.54, 3.665, 14.69], [-3.872, 4.178, 14.267], [-4.146, 7.053, 14.808], [-4.19, 0.28, 14.7], [-7.394, -6.384, 14.837], [-5.36, 5.334, 16.308], [-2.073, 0.843, 16.099], [-8.027, -4.387, 16.161], [-3.422, -1.53, 16.138], [-8.269, 2.633, 16.456], [-5.724, -2.966, 16.574], [-2.414, 6.047, 16.315], [-2.735, 8.836, 16.222], [-4.854, 2.278, 16.035], [-8.019, -1.789, 16.138], [-6.743, 0.488, 16.237], [-2.591, 3.5, 16.387], [-7.76, 5.0, 17.037], [-3.023, 2.15, 18.449], [-6.962, -1.323, 18.436], [-4.037, 7.37, 18.074], [-8.046, 3.794, 19.221], [-8.483, -5.686, 18.492], [-4.443, -2.188, 18.698], [-9.487, -0.392, 18.664], [-5.544, 3.085, 18.528], [-3.596, 4.808, 18.501], [-7.384, 1.308, 18.616], [-2.424, -0.463, 18.511], [-6.646, -3.931, 18.994], [-9.06, -2.962, 18.368], [-4.94, 0.375, 18.094], [-9.953, 2.064, 18.686], [-6.044, 5.692, 18.965], [-0.879, -0.104, 20.851], [-4.992, -3.471, 21.243], [-2.038, 5.136, 20.775], [-6.086, 1.705, 20.988], [-8.49, 2.489, 21.594], [-4.447, 5.99, 21.039], [-7.468, -2.689, 21.126], [-3.41, 0.816, 20.645], [-1.4, 2.514, 20.788], [-5.389, -0.856, 20.751], [-2.377, 7.746, 21.293], [-6.416, 4.299, 21.385], [-6.995, -5.277, 21.397], [-2.858, -1.895, 20.852], [-7.964, -0.149, 20.826], [-4.02, 3.322, 20.824]]}}, {"contact_face": "(111)", "contact_strains_percent": [-3.6, -3.6], "area_angstrom2": 97.6, "formula": "Ge104Pt72Zn23", "electron_barrier_eV": 0.78, "hole_barrier_eV": -0.13, "interface_energy_J_per_m2": -0.35, "rough_electron_barriers_at_the_semiconductors_upper_and_lower_faces_from_the_field_in_its_middle_eV": [0.84, 0.73], "k_mesh": [4, 4, 1], "largest_force_eV_per_angstrom": 0.07, "relaxation_settled": true, "thickest_mixed_layer_angstrom": 4.3, "contact_atoms": 95, "contact_atoms_over_3.6_angstrom_from_the_semiconductors": 34, "structure_from_the_learned_potential": {"lattice_angstrom": [[-2.007, 10.427, 0.0], [-8.027, -6.951, 0.0], [1.211, -0.287, 38.586]], "species": ["Zn", "Zn", "Pt", "Zn", "Zn", "Ge", "Pt", "Pt", "Pt", "Pt", "Pt", "Pt", "Pt", "Pt", "Pt", "Pt", "Ge", "Pt", "Pt", "Zn", "Ge", "Zn", "Pt", "Zn", "Pt", "Ge", "Ge", "Ge", "Ge", "Pt", "Pt", "Pt", "Pt", "Pt", "Pt", "Ge", "Pt", "Pt", "Ge", "Ge", "Ge", "Ge", "Ge", "Ge", "Ge", "Ge", "Ge", "Ge", "Ge", "Ge", "Ge", "Ge", "Ge", "Ge", "Ge", "Ge", "Ge", "Ge", "Ge", "Ge", "Ge", "Ge", "Ge", "Ge", "Ge", "Ge", "Ge", "Ge", "Ge", "Ge", "Ge", "Ge", "Ge", "Ge", "Ge", "Ge", "Ge", "Ge", "Ge", "Ge", "Ge", "Ge", "Ge", "Ge", "Ge", "Ge", "Ge", "Ge", "Ge", "Ge", "Ge", "Ge", "Ge", "Ge", "Ge", "Ge", "Ge", "Ge", "Ge", "Ge", "Ge", "Ge", "Ge", "Ge", "Ge", "Ge", "Ge", "Ge", "Ge", "Ge", "Ge", "Ge", "Ge", "Ge", "Ge", "Ge", "Ge", "Ge", "Ge", "Ge", "Ge", "Ge", "Pt", "Ge", "Ge", "Pt", "Ge", "Ge", "Pt", "Pt", "Pt", "Pt", "Pt", "Ge", "Ge", "Zn", "Pt", "Pt", "Ge", "Ge", "Ge", "Pt", "Pt", "Pt", "Pt", "Zn", "Zn", "Pt", "Ge", "Ge", "Ge", "Pt", "Pt", "Pt", "Pt", "Pt", "Pt", "Pt", "Pt", "Pt", "Pt", "Pt", "Zn", "Zn", "Zn", "Zn", "Zn", "Zn", "Zn", "Zn", "Zn", "Pt", "Pt", "Pt", "Pt", "Pt", "Pt", "Pt", "Pt", "Pt", "Pt", "Pt", "Pt", "Zn", "Zn", "Zn", "Zn", "Pt", "Pt", "Pt", "Pt", "Pt", "Pt", "Pt", "Pt", "Pt", "Pt", "Pt", "Pt"], "cartesian_positions_angstrom": [[-2.317, 4.716, -15.594], [-4.57, 0.04, -15.412], [-2.577, -1.664, -15.523], [-0.498, -0.147, -15.278], [-4.319, -3.497, -15.206], [-7.779, 3.105, -15.008], [-1.125, 2.438, -15.604], [-2.207, 7.264, -15.293], [-5.762, 4.462, -15.138], [-6.528, -1.98, -15.082], [-3.847, 2.598, -15.138], [-8.444, 5.471, -15.404], [-6.271, 1.208, -13.852], [-2.564, 0.509, -13.81], [-4.295, 6.244, -13.643], [-4.385, -1.657, -13.381], [-3.144, 4.132, -13.25], [-9.066, 1.985, -13.272], [-8.655, -2.658, -13.473], [-3.559, 8.658, -13.112], [-0.17, 6.628, -14.174], [-6.212, -3.65, -13.074], [-8.047, -5.426, -13.23], [-5.707, 4.413, -12.574], [-4.169, 2.161, -12.225], [-5.948, 0.312, -11.577], [-1.835, 1.317, -11.511], [-5.47, 7.289, -11.543], [-8.719, 3.776, -11.568], [-3.549, -0.421, -11.018], [-3.155, 6.883, -11.03], [-5.83, -2.15, -10.992], [-6.585, 2.718, -10.997], [-2.087, 3.73, -11.024], [-8.492, 0.622, -10.879], [-8.232, -1.751, -11.197], [-2.654, 9.599, -10.796], [-7.234, 5.595, -10.91], [-6.078, 3.442, -8.724], [-3.891, 6.92, -8.693], [-3.926, -0.047, -8.649], [-5.995, -3.37, -8.755], [-2.031, 3.473, -8.637], [-0.094, -0.022, -8.564], [-8.041, 0.045, -8.565], [-8.066, 4.666, -7.883], [-5.966, 1.128, -7.812], [-4.047, 4.614, -7.835], [-3.943, -2.353, -7.807], [-8.044, -2.318, -7.782], [-1.997, 8.121, -7.72], [-2.028, 1.192, -7.742], [-8.027, -2.317, -5.325], [-2.007, 8.11, -5.325], [-6.02, 1.158, -5.325], [-8.027, 4.634, -5.325], [-2.007, 1.158, -5.325], [-4.013, 4.634, -5.325], [-4.013, -2.317, -5.325], [-6.02, -1.158, -4.506], [-8.027, 2.317, -4.506], [-4.013, 2.317, -4.506], [-6.02, 5.793, -4.506], [-8.027, -4.634, -4.506], [-2.007, 5.793, -4.506], [-2.007, -1.158, -4.506], [-6.02, -1.158, -2.048], [-8.027, 2.317, -2.048], [-4.013, 2.317, -2.048], [-6.02, 5.793, -2.048], [-8.027, -4.634, -2.048], [-2.007, 5.793, -2.048], [-2.007, -1.158, -2.048], [-4.013, 0.0, -1.229], [-6.02, 3.476, -1.229], [-2.007, 3.476, -1.229], [-4.013, 6.951, -1.229], [-6.02, -3.476, -1.229], [-8.027, 0.0, -1.229], [-2.007, 10.427, -1.229], [-4.013, 0.0, 1.229], [-6.02, 3.476, 1.229], [-2.007, 3.476, 1.229], [-4.013, 6.951, 1.229], [-6.02, -3.476, 1.229], [-8.027, 0.0, 1.229], [0.0, 0.0, 1.229], [-2.007, 1.158, 2.048], [-4.013, 4.634, 2.048], [-8.027, -2.317, 2.048], [-2.007, 8.11, 2.048], [-4.013, -2.317, 2.048], [-6.02, 1.158, 2.048], [-8.027, 4.634, 2.048], [-2.007, 1.158, 4.506], [-4.013, 4.634, 4.506], [-8.027, -2.317, 4.506], [-2.007, 8.11, 4.506], [-4.013, -2.317, 4.506], [-6.02, 1.158, 4.506], [-8.027, 4.634, 4.506], [-8.027, -4.634, 5.325], [-2.007, 5.793, 5.325], [-6.02, -1.158, 5.325], [-8.027, 2.317, 5.325], [-2.007, -1.158, 5.325], [-4.013, 2.317, 5.325], [-6.02, 5.793, 5.325], [-4.031, 2.366, 7.789], [-2.063, 5.734, 7.726], [-6.059, 5.774, 7.847], [-6.057, -1.162, 7.83], [-7.997, 2.336, 7.805], [-2.037, -1.142, 7.786], [-8.0, -4.686, 7.79], [-1.954, 3.428, 8.61], [-4.021, 6.954, 8.615], [-4.005, 0.048, 8.591], [-5.994, 3.472, 8.834], [-6.066, -3.471, 8.718], [-8.14, 0.002, 8.529], [-10.034, 3.404, 8.695], [-2.84, -0.351, 10.832], [-5.026, 0.76, 11.157], [-3.536, 4.75, 11.05], [-1.451, 3.393, 10.975], [-1.098, 7.282, 10.809], [-4.069, -2.416, 11.299], [-6.354, -3.204, 11.115], [-3.693, 7.199, 11.024], [-5.503, 3.282, 11.289], [-9.98, 2.814, 11.116], [-7.032, -0.289, 12.092], [-7.728, -5.209, 11.494], [-7.664, 2.31, 11.928], [-3.003, 1.853, 12.32], [-1.684, 5.591, 12.626], [-4.184, -0.241, 13.439], [-5.816, 4.895, 13.268], [-1.638, -1.216, 12.95], [-7.538, -2.39, 13.317], [-0.887, 2.482, 13.633], [-6.012, -4.363, 13.685], [-4.999, 2.555, 13.994], [-4.017, 6.696, 13.8], [-6.365, -0.322, 14.7], [-7.321, -6.7, 13.776], [-7.673, 1.842, 14.301], [-4.213, -2.699, 13.966], [-2.923, 3.82, 14.245], [-1.519, 7.249, 14.457], [-1.604, 0.136, 14.978], [-6.845, 4.277, 15.512], [-7.596, -2.499, 15.757], [-3.038, 8.164, 16.137], [-2.494, 5.433, 16.014], [-6.236, 1.712, 16.649], [-1.878, 2.638, 16.206], [-4.42, 3.587, 16.524], [-7.462, -5.364, 16.025], [-3.724, -1.665, 16.095], [-8.305, -0.041, 16.629], [-5.427, -3.685, 16.3], [-5.873, -0.842, 17.068], [-3.893, 0.961, 15.938], [-4.949, 6.119, 16.316], [-8.887, 2.595, 16.466], [-5.9, 3.298, 18.726], [-1.999, 6.872, 18.561], [-4.822, -1.99, 19.016], [-0.811, 1.443, 18.267], [-6.399, 5.82, 18.502], [-2.458, 9.376, 18.575], [-5.25, 0.885, 19.127], [-1.244, 4.445, 18.206], [-3.833, 5.05, 18.818], [-7.897, 1.539, 18.895], [-2.949, -0.128, 18.239], [-6.885, -3.633, 18.425], [-4.494, 7.649, 18.44], [-8.399, 4.128, 18.474], [-3.128, 2.502, 18.67], [-7.201, -1.035, 19.179], [-7.294, 0.359, 21.401], [-3.223, 3.725, 21.172], [-6.312, -4.971, 20.696], [-2.368, -1.45, 20.677], [-7.706, 2.979, 21.265], [-3.766, 6.525, 21.131], [-6.98, -2.61, 21.414], [-2.873, 0.979, 20.909], [-5.205, 1.942, 21.763], [-9.374, -1.418, 20.788], [-4.371, -3.313, 21.124], [-8.292, -6.631, 20.952], [-5.612, 4.58, 20.919], [-9.712, 1.226, 20.94], [-5.012, -0.722, 21.308], [-8.976, -4.107, 20.444]]}, "structure_relaxed_in_r2scan": {"lattice_angstrom": [[-2.007, 10.427, 0.0], [-8.027, -6.951, 0.0], [1.237, -0.234, 38.587]], "species": ["Zn", "Zn", "Pt", "Zn", "Zn", "Ge", "Pt", "Pt", "Pt", "Pt", "Pt", "Pt", "Pt", "Pt", "Pt", "Pt", "Ge", "Pt", "Pt", "Zn", "Ge", "Zn", "Pt", "Zn", "Pt", "Ge", "Ge", "Ge", "Ge", "Pt", "Pt", "Pt", "Pt", "Pt", "Pt", "Ge", "Pt", "Pt", "Ge", "Ge", "Ge", "Ge", "Ge", "Ge", "Ge", "Ge", "Ge", "Ge", "Ge", "Ge", "Ge", "Ge", "Ge", "Ge", "Ge", "Ge", "Ge", "Ge", "Ge", "Ge", "Ge", "Ge", "Ge", "Ge", "Ge", "Ge", "Ge", "Ge", "Ge", "Ge", "Ge", "Ge", "Ge", "Ge", "Ge", "Ge", "Ge", "Ge", "Ge", "Ge", "Ge", "Ge", "Ge", "Ge", "Ge", "Ge", "Ge", "Ge", "Ge", "Ge", "Ge", "Ge", "Ge", "Ge", "Ge", "Ge", "Ge", "Ge", "Ge", "Ge", "Ge", "Ge", "Ge", "Ge", "Ge", "Ge", "Ge", "Ge", "Ge", "Ge", "Ge", "Ge", "Ge", "Ge", "Ge", "Ge", "Ge", "Ge", "Ge", "Ge", "Ge", "Ge", "Pt", "Ge", "Ge", "Pt", "Ge", "Ge", "Pt", "Pt", "Pt", "Pt", "Pt", "Ge", "Ge", "Zn", "Pt", "Pt", "Ge", "Ge", "Ge", "Pt", "Pt", "Pt", "Pt", "Zn", "Zn", "Pt", "Ge", "Ge", "Ge", "Pt", "Pt", "Pt", "Pt", "Pt", "Pt", "Pt", "Pt", "Pt", "Pt", "Pt", "Zn", "Zn", "Zn", "Zn", "Zn", "Zn", "Zn", "Zn", "Zn", "Pt", "Pt", "Pt", "Pt", "Pt", "Pt", "Pt", "Pt", "Pt", "Pt", "Pt", "Pt", "Zn", "Zn", "Zn", "Zn", "Pt", "Pt", "Pt", "Pt", "Pt", "Pt", "Pt", "Pt", "Pt", "Pt", "Pt", "Pt"], "cartesian_positions_angstrom": [[-2.348, 4.744, -15.518], [-4.658, 0.029, -15.317], [-2.65, -1.701, -15.537], [-0.559, -0.192, -15.318], [-4.333, -3.526, -15.22], [-7.88, 3.14, -15.016], [-1.181, 2.435, -15.565], [-2.221, 7.307, -15.191], [-5.823, 4.432, -15.128], [-6.566, -1.973, -15.047], [-3.87, 2.611, -15.061], [-8.477, 5.497, -15.387], [-6.318, 1.344, -13.851], [-2.558, 0.456, -13.818], [-4.352, 6.224, -13.629], [-4.378, -1.719, -13.334], [-3.154, 4.164, -13.178], [-9.054, 2.005, -13.224], [-8.681, -2.686, -13.479], [-3.556, 8.635, -13.098], [-0.174, 6.628, -14.096], [-6.206, -3.71, -13.036], [-8.073, -5.453, -13.254], [-5.742, 4.36, -12.565], [-4.158, 2.114, -12.255], [-5.948, 0.243, -11.626], [-1.799, 1.228, -11.48], [-5.509, 7.213, -11.51], [-8.751, 3.839, -11.55], [-3.575, -0.422, -11.028], [-3.193, 6.906, -11.046], [-5.842, -2.223, -10.983], [-6.646, 2.639, -11.039], [-2.077, 3.622, -11.006], [-8.522, 0.515, -10.906], [-8.234, -1.853, -11.189], [-2.595, 9.564, -10.738], [-7.153, 5.476, -10.711], [-6.092, 3.452, -8.781], [-3.91, 6.935, -8.699], [-3.941, -0.042, -8.655], [-6.004, -3.364, -8.727], [-2.027, 3.463, -8.612], [-0.088, 0.002, -8.534], [-8.072, 0.029, -8.564], [-8.058, 4.664, -7.876], [-5.99, 1.126, -7.837], [-4.059, 4.62, -7.862], [-3.949, -2.345, -7.804], [-8.055, -2.325, -7.771], [-2.021, 8.13, -7.718], [-2.039, 1.191, -7.734], [-8.027, -2.317, -5.325], [-2.007, 8.11, -5.325], [-6.02, 1.158, -5.325], [-8.027, 4.634, -5.325], [-2.007, 1.158, -5.325], [-4.013, 4.634, -5.325], [-4.013, -2.317, -5.325], [-6.02, -1.158, -4.506], [-8.027, 2.317, -4.506], [-4.013, 2.317, -4.506], [-6.02, 5.793, -4.506], [-8.027, -4.634, -4.506], [-2.007, 5.793, -4.506], [-2.007, -1.158, -4.506], [-6.02, -1.158, -2.048], [-8.027, 2.317, -2.048], [-4.013, 2.317, -2.048], [-6.02, 5.793, -2.048], [-8.027, -4.634, -2.048], [-2.007, 5.793, -2.048], [-2.007, -1.158, -2.048], [-4.013, 0.0, -1.229], [-6.02, 3.476, -1.229], [-2.007, 3.476, -1.229], [-4.013, 6.951, -1.229], [-6.02, -3.476, -1.229], [-8.027, 0.0, -1.229], [-2.007, 10.427, -1.229], [-4.013, 0.0, 1.229], [-6.02, 3.476, 1.229], [-2.007, 3.476, 1.229], [-4.013, 6.951, 1.229], [-6.02, -3.476, 1.229], [-8.027, 0.0, 1.229], [0.0, 0.0, 1.229], [-2.007, 1.158, 2.048], [-4.013, 4.634, 2.048], [-8.027, -2.317, 2.048], [-2.007, 8.11, 2.048], [-4.013, -2.317, 2.048], [-6.02, 1.158, 2.048], [-8.027, 4.634, 2.048], [-2.007, 1.158, 4.506], [-4.013, 4.634, 4.506], [-8.027, -2.317, 4.506], [-2.007, 8.11, 4.506], [-4.013, -2.317, 4.506], [-6.02, 1.158, 4.506], [-8.027, 4.634, 4.506], [-8.027, -4.634, 5.325], [-2.007, 5.793, 5.325], [-6.02, -1.158, 5.325], [-8.027, 2.317, 5.325], [-2.007, -1.158, 5.325], [-4.013, 2.317, 5.325], [-6.02, 5.793, 5.325], [-4.023, 2.278, 7.81], [-2.027, 5.706, 7.722], [-6.028, 5.739, 7.82], [-5.998, -1.196, 7.858], [-7.988, 2.315, 7.804], [-1.992, -1.197, 7.735], [-8.019, -4.717, 7.759], [-1.978, 3.402, 8.589], [-3.988, 6.926, 8.578], [-3.933, -0.043, 8.666], [-5.996, 3.441, 8.788], [-6.057, -3.537, 8.656], [-8.1, -0.035, 8.536], [-10.035, 3.387, 8.643], [-3.272, -0.241, 11.02], [-5.263, 0.944, 11.776], [-3.697, 4.76, 11.099], [-1.624, 3.428, 10.967], [-1.157, 7.322, 10.754], [-3.992, -2.548, 11.092], [-6.089, -3.68, 11.08], [-3.679, 7.174, 11.015], [-5.724, 3.43, 11.243], [-10.265, 2.819, 11.089], [-7.358, -0.022, 12.365], [-7.995, -5.232, 11.287], [-7.918, 2.517, 11.844], [-2.921, 1.875, 12.473], [-1.783, 5.549, 12.663], [-3.935, -0.112, 13.805], [-5.851, 4.97, 13.354], [-1.701, -1.227, 13.073], [-7.406, -2.372, 12.894], [-0.819, 2.634, 13.618], [-5.964, -4.173, 13.806], [-5.044, 2.611, 13.929], [-3.992, 6.746, 13.886], [-6.35, -0.182, 14.708], [-7.335, -6.469, 13.784], [-7.759, 2.069, 14.262], [-4.135, -2.556, 13.995], [-2.978, 3.903, 14.259], [-1.362, 7.188, 14.474], [-1.461, 0.228, 15.111], [-6.839, 4.376, 15.584], [-7.618, -2.418, 15.484], [-2.958, 8.205, 16.074], [-2.554, 5.465, 16.092], [-6.293, 1.693, 16.582], [-1.792, 2.75, 16.181], [-4.423, 3.536, 16.498], [-7.394, -5.236, 16.133], [-3.661, -1.606, 16.204], [-8.33, -0.106, 16.712], [-5.454, -3.524, 16.37], [-5.928, -0.882, 17.049], [-3.792, 1.037, 16.186], [-4.993, 6.126, 16.342], [-8.882, 2.653, 16.508], [-5.885, 3.312, 18.681], [-1.992, 6.881, 18.663], [-4.809, -1.956, 19.02], [-0.812, 1.501, 18.316], [-6.418, 5.906, 18.569], [-2.431, 9.397, 18.568], [-5.25, 0.875, 19.126], [-1.264, 4.464, 18.234], [-3.878, 5.063, 18.777], [-7.879, 1.546, 18.895], [-2.906, -0.109, 18.399], [-6.906, -3.608, 18.468], [-4.46, 7.681, 18.393], [-8.38, 4.15, 18.534], [-3.139, 2.524, 18.707], [-7.223, -1.04, 19.217], [-7.324, 0.394, 21.399], [-3.262, 3.77, 21.198], [-6.378, -4.903, 20.748], [-2.389, -1.402, 20.68], [-7.748, 3.053, 21.249], [-3.804, 6.583, 21.036], [-7.003, -2.537, 21.476], [-2.905, 1.053, 21.007], [-5.261, 1.965, 21.798], [-9.393, -1.354, 20.901], [-4.416, -3.286, 21.181], [-8.36, -6.573, 20.96], [-5.634, 4.608, 20.903], [-9.731, 1.279, 20.993], [-4.993, -0.691, 21.312], [-9.008, -4.035, 20.51]]}}], "notes_on_the_results": {"notes": ["at hole barriers under 0.02 eV the Fermi level is inside r²SCAN's own valence band, whose holes may hold the barrier up", "in all of its cells the two crystals have mixed, so the interface isn't abrupt: the barrier there is that of the mixed layer found, and not of the contact's own crystal and face, and the interface energy includes the heat of that reaction, as far as this thin cell and short search let it go", "the search could add or remove atoms at the chemical potentials given, as if from a reservoir, and the interface energy includes what that gained; had the two crystals been their only source, with pure elements left over, the same cells would give −0.43 J/m², or less if those elements reacted in turn"]}, "run_times": ["structure search with the learned potential PET-MAD, 2 runs (199 to 206 atoms): 1,104 to 1,335 s each on 16 vCPUs (AMD EPYC).", "r²SCAN relaxation in our DFT code, 2 runs (199 to 206 atoms): 205 to 530 s each on 60 vCPUs (AMD EPYC, Intel Xeon).", "r²SCAN single point in our DFT code (206 atoms): 1,411 s on 60 vCPUs (AMD EPYC).", "r²SCAN single point in our DFT code (199 atoms): 317 s on 60 vCPUs (AMD EPYC)."]}